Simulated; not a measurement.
{"formula": "Mg2Pd2Au3", "space_group": "C2/m", "property": "electric field gradients and quadrupole couplings", "method": {"name": "r²SCAN", "program": "our DFT code", "known_error": "These runs use's own PAW data, which differ from the ground state's."}, "notes": ["The gradients are for atoms at rest. Vzz is the tensor's principal value of largest size. A coupling is the size of eQVzz/h, for the isotope's tabulated quadrupole moment Q (Stone, IAEA, INDC(NDS)-0833, 2021). A site's number counts its element's sites in the structure's order.", "Spin–orbit coupling is left out, which can move the gradients at and beside Au. In our tests it moved some heavy elements' by next to nothing, and Bi's in Bi₂Se₃ by over half."], "caution": "Some of these results are doubtful; see the notes after them.", "structure": {"cell": {"a": 8.955, "b": 4.015, "c": 6.513, "beta": 98.94}, "sites": [["Mg", "4i", 0.4197, 0, 0.2673], ["Pd", "4i", 0.2843, 0, 0.8551], ["Au", "2a", 0, 0, 0], ["Au", "4i", 0.1389, 0, 0.4249]], "relaxed_in": "r²SCAN", "starting_structure": "a calculated one from the Alexandria database"}, "values": {"sites": {"Mg": {"Vzz_1e21_V_per_m2": 0.38, "asymmetry": 0.1, "isotope": "25Mg", "quadrupole_coupling_size_MHz": 1.81, "highest_NQR_line_MHz": 0.543}, "Pd": {"Vzz_1e21_V_per_m2": 3.85, "asymmetry": 0.3, "isotope": "105Pd", "quadrupole_coupling_size_MHz": 61.5, "highest_NQR_line_MHz": 18.1}, "Au1": {"Vzz_1e21_V_per_m2": -13.6, "asymmetry": 0.05, "Vzz_axis": "at 86° to its shortest bond (to Mg)", "isotope": "197Au", "quadrupole_coupling_size_MHz": 180, "highest_NQR_line_MHz": 90.1}, "Au2": {"Vzz_1e21_V_per_m2": -7.45, "asymmetry": 0.48, "Vzz_axis": "at 49° to its shortest bond (to Au)", "isotope": "197Au", "quadrupole_coupling_size_MHz": 98.6, "highest_NQR_line_MHz": 51.1}}}, "ground_state": {"method": "r²SCAN", "program": "our DFT code", "energy_above_hull_meV_per_atom": 55, "magnetic_order": "none"}, "notes_on_the_results": {"notes": ["By Löwdin's projections in our DFT code, Au1's d orbitals hold 9.79 electrons, and dxy + dx²−y² − (dxz + dyz)/2 − dz² is +0.01, with z along the axis of Vzz; Au2's d orbitals hold 9.79 electrons, and dxy + dx²−y² − (dxz + dyz)/2 − dz² is +0.01, with z along the axis of Vzz. These counts move charge from anions to cations, so they compare only between sites with like neighbours, and to about 0.03 electron. A positive imbalance makes Vzz more positive, but uneven p orbitals, which aren't counted, often outweigh it.", "The gradient at Pd is what is left of large parts that cancel. In our repeats of gradients over 0.3 × 10²¹ V/m² that passed our other checks, our DFT code's and VASP's sizes differed by over a quarter at 3 of 36 sites of Pd.", "The gradient at Au1 and Au2 is less sure than the known error says. Those of linear gold(I) were 11 to 38% too small, and those of square-planar gold(III) up to 1.9 mm/s off, most of all where the measured one is near zero.", "At Mg and Pd, a coarser mesh of k-points may change the gradient by up to a quarter, or by 0.04 × 10²¹ V/m² where it is small."]}, "run_times": {"this_property": ["Our DFT code, r²SCAN single point with electric field gradients (7 atoms, 3,520 k-points): 60 s on 16 vCPUs (Intel Xeon).", "Our DFT code, r²SCAN single point with electric field gradients on a coarser k-mesh as a check (7 atoms, 1,600 k-points): 89 s on 4 vCPUs (Intel Xeon).", "Our DFT code, r²SCAN single point (7 atoms, 784 k-points): 14 s on 16 vCPUs (AMD EPYC).", "Together these used 26 vCPU-minutes."]}}